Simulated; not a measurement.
{"formula": "Pd12AlSb3", "space_group": "P4/mmm", "property": "Mössbauer parameters", "of": {"nucleus": "121Sb"}, "method": {"name": "r²SCAN", "program": "dft", "known_error": "In our tests its isomer shifts missed 16 measured ones by 0.5 mm/s on average, and its quadrupole couplings missed 83 measured ones of various elements, three of them Sb's, by 10% in the median."}, "notes": ["The parameters are for atoms at rest. Velocities are for the γ ray of 37.13 keV. The coupling is eQVzz, for the ground level's tabulated quadrupole moment Q of −543 mb (Stone, IAEA, INDC(NDS)-0833, 2021). A site's number counts its element's sites in the structure's order.", "The isomer shift is against InSb, from the density at the nucleus by a straight line that is fitted to the measured shifts of 16 sites. In our tests that line put InSb itself at +0.47 mm/s, and not at zero. How well it ranks similar crystals hasn't been tested.", "Spin–orbit coupling is left out, which can move the gradients at and beside Sb. In our tests it moved some heavy elements' by next to nothing, and Bi's in Bi₂Se₃ by over half."], "caution": "Some of these results are doubtful; see the notes after them.", "values": {"sites": {"Sb1": {"isomer_shift_mm_per_s": 0.38, "quadrupole_coupling_mm_per_s": -0.32}, "Sb2": {"isomer_shift_mm_per_s": 0.45, "quadrupole_coupling_mm_per_s": -1.2, "Vzz_1e21_V_per_m2": 2.74, "asymmetry": 0, "Vzz_axis": "along c"}}, "mean_isomer_shift_mm_per_s": 0.43}, "structure": {"cell": {"a": 3.991, "c": 15.876}, "sites": [["Pd", "1a", 0, 0, 0], ["Pd", "1b", 0, 0, 0.5], ["Pd", "2g", 0, 0, 0.2475], ["Pd", "4i", 0, 0.5, 0.118], ["Pd", "4i", 0, 0.5, 0.373], ["Al", "1c", 0.5, 0.5, 0], ["Sb", "1d", 0.5, 0.5, 0.5], ["Sb", "2h", 0.5, 0.5, 0.2416]], "relaxed_in": "r²SCAN", "starting_structure": "a calculated one from the Alexandria database"}, "ground_state": {"method": "r²SCAN", "program": "dft", "energy_above_hull_meV_per_atom": 48, "magnetic_order": "none"}, "notes_on_the_results": {"notes": ["At Sb1, a coarser mesh of k-points changes the quadrupole coupling by 0.11 mm/s.", "So its gradient, in 10²¹ V/m², isn't given as a value: Vzz = +0.73 along c and η = 0.", "At Sb2, a coarser mesh of k-points changes the quadrupole coupling by 0.06 mm/s.", "By Löwdin's projections, Sb1's valence shell holds 1.63 s and 3.11 p electrons, of which the p orbital along the axis of Vzz holds 1.03 electrons, and the two across it 1.04 each on average; Sb2's valence shell holds 1.62 s and 3.11 p electrons, of which the p orbital along the axis of Vzz holds 1.02 electrons, and the two across it 1.05 each on average. These counts move charge from anions to cations, so they compare only between sites with like neighbours, and to about 0.03 electron. In our tests an imbalance of under 0.2 electron followed the gradient poorly. In a few test crystals an s electron was worth about −19 mm/s of shift, and a p electron +1."]}, "run_times": {"this_property": ["r²SCAN single point with electric field gradients (16 atoms, 726 k-points): 30 s on 16 vCPUs (Intel Xeon).", "r²SCAN single point with electric field gradients (16 atoms, 392 k-points): 65 s on 4 vCPUs (Intel Xeon).", "r²SCAN single point (16 atoms, 864 k-points): 22 s on 16 vCPUs (AMD EPYC).", "Together these used 18 vCPU-minutes."]}}